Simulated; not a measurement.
{"formula": "Mg2AgBi", "space_group": "P4/mmm", "property": "Bader charges", "method": {"name": "r²SCAN, with Bader's analysis of the density", "program": "our DFT code", "known_error": "In our tests on over 100 crystals, our DFT code's and VASP's mean charges of an element differed by 0.01 e in the median, and by about 0.3 e at most, in perchlorates, where our DFT code's match a calculation with all the electrons."}, "notes": ["A Bader charge is not an oxidation state: in a salt it's usually smaller, and in an alloy it also counts how the atoms share the space.", "Our own script averages the atoms' charges, and gives any maximum of the density on a bond between two like atoms of a non-metal or metalloid to those atoms.", "Electrons between the atoms, as in an electride, count as an atom's unless the density has a maximum there.", "The values leave out spin–orbit coupling."], "values": {"mean_charges_e": {"Mg": 1.5, "Ag": -1.29, "Bi": -1.7}, "mean_basin_volumes_Å3": {"Mg": 7.6, "Ag": 31.9, "Bi": 41.2}}, "structure": {"cell": {"a": 4.599, "c": 4.174}, "sites": [["Mg", "2e", 0, 0.5, 0.5], ["Ag", "1a", 0, 0, 0], ["Bi", "1c", 0.5, 0.5, 0]], "relaxed_in": "r²SCAN", "starting_structure": "a calculated one from the Alexandria database"}, "ground_state": {"method": "r²SCAN", "program": "our DFT code", "energy_above_hull_meV_per_atom": 150, "magnetic_order": "none"}, "run_times": {"this_property": ["Our DFT code, r²SCAN single point with Bader charges (4 atoms, 2,200 k-points): 30 s on 4 vCPUs (Intel Xeon)."]}}